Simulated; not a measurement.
{"step": "Ru(chd)(CO)3* → Ru(CO)3* + chd*", "covered_by": "CH3*, 10 in the cell, or 6.2 a nm²", "abbreviations": {"chd": "1,3-cyclohexadiene, C6H8"}, "face": "RuAl(100)", "about": "Part of a network of reactions for the thermal atomic layer deposition of RuAl on itself. The slab was cut from the crystal at rev-vdW-DF2's lattice (a = 2.993 Å), and is 8.8 Å thick, with its lowest 57% of atoms held and Al outermost. In rev-vdW-DF2 it had the lowest surface energy of 8 endings of 5 low-index faces that aren't polar, each in its smallest cell, at chemical potentials midway between those of the film's equilibria with its two neighbouring solids. In rev-vdW-DF2's tests of this slab with Cl, CO and an adatom, a finer k-mesh than the energies' moved an energy of adsorption by up to 0.02 eV (0.9%), a wider cell (where the site was the same) by 0.02 eV (0.9%), and more held layers by 0.02 eV (1.2%), where the percentages are of those energies' mean size.", "method": "Plane-wave PAW DFT in our DFT code. rev-vdW-DF2 made the structures and vibrations, from starts that learned potentials proposed, and r²SCAN+rVV10, optB88-vdW and RPBE are single points on those structures. optB88-vdW is close kin to rev-vdW-DF2, so their agreement shows little. RPBE has no dispersion, so it binds large fragments too weakly, to the slab and to each other. A star marks what is adsorbed. Energies are electronic, with no zero-point energy unless they say so. PET-MAD ran with D3 dispersion. The slab is Al72Ru54, with its lowest 72 atoms held, in a cell of 1.61 nm² by 27.5 Å, with a dipole correction. Its k-mesh is 2×2 shifted for structures and 3×3 for energies, which are extrapolated from a Gaussian smearing of 0.2 eV. Each energy had a search for lower electronic states. rev-vdW-DF2's also tested for a magnet, and the other methods have spin only where it found one. In a bond or a structure the slab's atoms are marked (s) and the layer's (l), and z is from the slab's highest atom under the layer alone. Atoms count as bonded within 1.22 times the sum of their covalent radii plus 0.1 Å, and hollows of different stacking aren't told apart. Wavenumbers are with the slab held still, so by the reduced mass the stretch of a bond to one of its atoms is too low, by up to about half where that atom is much the lighter. The layer is held still too, so the stretch of a heavy atom's bond to one of its light atoms can be several times too low. The layer's copies are spectators, and whatever the equation names is added to them. Every structure has that same count, which stay whole on the slab but are arranged anew, and its energy is taken against the layer alone, as its own search arranged it, which needn't be the lowest way. What is added can squeeze the spectators into the rest of a small cell, which can cost more than on a wide face at this coverage. Only a metal atom that is added, bare or in a complex, may bond to spectators, and not if one of its ligands is their like. Any other bond to one counts as another species, and so as another step. Whether such a layer would form, or last at a process's temperature, isn't tested here. Each reactant and product is at its lowest found, in a cell of its own with the whole layer. But Ru(chd)(CO)3* was sought by landing the free molecule, so a lower form may lie behind a barrier. A path may pass through such a form, and the values still count from the given one.", "the_layer_alone_in_rev-vdW-DF2": {"copies_by_their_bonds": {"C to 1 Al": 10}}, "search": "The learned potential PET-MAD began 64 scans, tried tops in 96 further arrangements of the spectators, and refined the lowest. DFT tried 3 of its lowest paths, and a lower one may exist. Moves between sites, of the spectators too, are taken to be faster than the step.", "known_errors": ["Against 15 barriers of small molecules on Ru, Rh, Ir and NiAl, derived from measurements (three are those of functionals that match molecular beams, one of them RPBE), the mean absolute error was 0.41 eV (46% of the mean size) in rev-vdW-DF2, 0.50 (55%) in r²SCAN+rVV10, 0.35 (39%) in optB88-vdW and 0.16 (18%) in RPBE. On average rev-vdW-DF2 put the 7 from the gas 0.56 eV (77%) too low, the 5 splittings on the surface 0.29 eV (31%) too low and the 3 recombinations 0.28 eV (22%) too high. In rev-vdW-DF2, 29 differences between them of over 0.2 eV (0.87 on average) were 58% off, and 86% had the right sign. So rev-vdW-DF2 missed our pass mark (0.2 eV and 25%, with differences under 50% off and 85% right in sign). RPBE met it. Trends between faces are barely tested. No measured case had a halogen, a precursor or a large ligand, or was on Mo or a silicide.", "In all 26 whole reactions that were checked against tabulated enthalpies (of metal halides, carbonyls and RuO₄), all four methods put the way from the gaseous precursor to the film too far uphill, by a mean 1.6 to 1.9 eV a molecule (47% to 57% of the mean size). Their spread doesn't show this error, and how it's shared among the steps is unknown.", "That check is of clean faces. Among spectators only two values were checked, water's binding among O on Ru and CO's barrier to burning among O on Rh (with 0.44 of a layer, against the measured 0.5), and the mean absolute error was 0.18 eV (20% of the mean size) in rev-vdW-DF2, 0.33 (37%) in r²SCAN+rVV10, 0.18 (21%) in optB88-vdW and 0.27 (30%) in RPBE. These are too few for a pass.", "A lower arrangement may exist. A fragment that is no step's reactant has seldom had such a start.", "Of 161 random states and tops on covered faces, a search twice as long from another seed found one lower by over 0.1 eV for 29 (18%), by 1.12 eV at most, and only a higher one for 25. It found one for 1 of the 2 that had none.", "In 14 random cases with no spin in the narrower cells, VASP's r²SCAN+rVV10 gave the saddles' heights over their two ends within 0.008 eV of this program's on average (1.0% of their mean size), and 0.04 eV at worst."], "outcome": "The top is a saddle that was converged on DFT's forces, with a negative curvature along its mode. DFT relaxations from its two sides gave the structures before and after it. Those could stop at 0.05 eV/Å, so either may be a shelf and no true minimum. It's the highest point of a path of several stages, not all of which DFT followed.", "top_above_the_reactants_eV": {"covered": {"rev-vdW-DF2": 1.05, "r²SCAN+rVV10": 1.11, "optB88-vdW": 0.95, "RPBE": 2.3, "range": "1.35 eV, 100% of their mean size (0.16 eV without RPBE)"}}, "top_above_the_free_molecule_eV": {"covered": {"rev-vdW-DF2": 0.37, "r²SCAN+rVV10": 0.21, "optB88-vdW": 0.06, "RPBE": 2.82, "range": "2.76 eV, 319% of their mean size (0.31 eV without RPBE)", "signs": "agree"}}, "rates": {"about": "By transition-state theory, at kT/h over the highest in free energy of the top and the two sides, with no tunnelling, diffusion or count of equivalent paths. Where two fragments meet, a constant is per site, and is to be multiplied by both coverages. The adsorbate's atoms vibrate harmonically on a rigid slab, with imaginary modes and those under 50 cm⁻¹ raised to that, which understates the entropy of what is loosely bound. They leave out the layer's own vibrations and the entropy of its arrangements. The products apart have no energy here, so no rise to them is counted.", "°C": [200, 300, 400], "forward": {"rev-vdW-DF2_zero_point_change_to_the_top_eV": -0.09, "rev-vdW-DF2_prefactor_over_the_top_at_300_°C_per_s": "2.8e+12", "log10_rate_constant_per_s": {"rev-vdW-DF2": [2.1, 4.0, 5.3], "r²SCAN+rVV10": [1.5, 3.5, 4.9], "optB88-vdW": [3.2, 4.8, 6.0], "RPBE": [-11.1, -7.0, -4.0], "range": [14.3, 11.8, 10.0], "range_without_RPBE": [1.7, 1.3, 1.1]}}, "from_the_gas": {"about": "Of an ideal gas that is trapped at every collision, and then either leaves or takes this step, on 15 sites a nm². It assumes a free way to where the path begins, which may be a ready hole in the layer, so the real chance may be orders of magnitude lower.", "collisions_per_site_and_s_at_10_Pa": [5000.0, 4500.0, 4200.0], "log10_chance_per_collision_if_the_way_in_is_free": {"rev-vdW-DF2": [-9.9, -9.1, -8.5], "r²SCAN+rVV10": [-8.2, -7.7, -7.3], "optB88-vdW": [-6.6, -6.4, -6.2], "RPBE": [-36.0, -30.6, -26.8], "range": [29.4, 24.2, 20.6], "range_without_RPBE": [3.3, 2.7, 2.3]}}}, "in_rev-vdW-DF2": {"apart": {"Ru(chd)(CO)3*": "O to 1 Al"}, "along_the_path": {"before": {"eV_against_the_top_on_the_structures_mesh": -0.38, "parting_Ru1–C14_Å": 2.35, "bonded": "Ru to 2 Al; O to 1 Al (×2)"}, "top": {"eV_against_the_top_on_the_structures_mesh": 0.0, "parting_Ru1–C14_Å": 2.96, "bonded": "Ru to 2 Al; O to 1 Al (×2)"}, "after": {"eV_against_the_top_on_the_structures_mesh": -0.57, "parting_Ru1–C14_Å": 4.33, "bonded": "Ru to 2 Al; O to 1 Al (×2)"}}, "at_the_top": {"bonds_to_the_slab_Å": {"Ru1–Al(s)": [2.6, 2.63], "O19–Al(s)": [1.99], "O21–Al(s)": [1.99]}, "own_bonds_Å": {"C2–C4": 1.45, "C4–C6": 1.35, "C6–C8": 1.5, "C8–C11": 1.53, "C2–C14": 1.37, "C11–C14": 1.5, "Ru1–C16": 1.95, "C16–O17": 1.16, "Ru1–C18": 1.85, "C18–O19": 1.21, "Ru1–C20": 1.85, "C20–O21": 1.21}, "bader_charge_e": -1.6, "bader_charges_e": {"Ru1": -0.05, "C2": -0.02, "C4": -0.02, "C6": -0.03, "C8": 0.04, "C11": 0.05, "C14": -0.05, "C16": 0.84, "O17": -1.12, "C18": 0.58, "O19": -1.31, "C20": 0.6, "O21": -1.31}, "work_function_eV": {"the_layer_alone": 5.01, "with_it": 4.61}, "wavenumbers_cm-1": "126i 37 45 62 70 74 82 97 100 102 114 173 190 218 247 250 309 334 372 397 424 428 453 480 509 517 521 547 557 665 735 770 848 914 933 957 966 989 995 1057 1131 1138 1164 1224 1300 1315 1364 1394 1406 1416 1508 1601 1604 1640 1936 2824 2873 2985 2991 3072 3081 3091 3098", "to_the_nearest_spectators_Å": ["H10–H(l) 2.21", "O19–H(l) 2.41", "O21–H(l) 2.41"]}}, "notes": ["The clean face's top is no saddle.", "The two faces' tops are bound in unlike ways, so their difference includes a change of path.", "In RPBE the reactant lies above the free molecule at this structure, so barriers and rates from that state mean little there."], "run_times": ["a search for a fragment's layers with the learned potential PET-MAD (214 atoms): 13,337 s on 16 vCPUs (Intel Xeon).", "anneals by molecular dynamics, and relaxations with a learned potential, and not DFT (166 atoms): 128 s on one shared H100.", "relaxations with a learned potential, and not DFT (166 atoms): 1 s on one shared H100.", "rev-vdW-DF2 relaxation of a slab in our DFT code, 4 runs (166 atoms): 156 to 810 s each on 16 vCPUs (AMD EPYC, Intel Xeon).", "rev-vdW-DF2 single point on a slab in our DFT code, with a search for lower electronic states, 4 runs (166 to 187 atoms): 52 to 573 s each on 16 vCPUs (AMD EPYC, Intel Xeon).", "a search for a fragment's poses with the learned potential PET-MAD (147 atoms): 1,534 s on 16 vCPUs (AMD EPYC).", "a search for a step's saddles with the learned potential PET-MAD, 2 runs (147 to 187 atoms): 3,980 to 12,730 s each on 16 vCPUs (AMD EPYC).", "a search for a fragment's poses among spectators with the learned potential PET-MAD (187 atoms): 2,711 s on 16 vCPUs (AMD EPYC).", "rev-vdW-DF2 search for a saddle and its ends in our DFT code, with the learned potential PET-MAD choosing the steps (187 atoms): 10,643 s on 16 vCPUs (AMD EPYC).", "r²SCAN+rVV10 single point on a slab in our DFT code, with a search for lower electronic states, 2 runs (166 to 187 atoms): 214 to 222 s each on 16 vCPUs (AMD EPYC).", "optB88-vdW single point on a slab in our DFT code, with a search for lower electronic states, 2 runs (166 to 187 atoms): 97 to 212 s each on 16 vCPUs (AMD EPYC, Intel Xeon).", "RPBE single point on a slab in our DFT code, with a search for lower electronic states, 2 runs (166 to 187 atoms): 97 to 192 s each on 16 vCPUs (AMD EPYC, Intel Xeon).", "rev-vdW-DF2 force constants of an adsorbate by finite differences in our DFT code, 4 runs (187 atoms): 949 to 2,140 s each on 16 vCPUs (AMD EPYC, Intel Xeon)."]}